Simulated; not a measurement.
{"material": "amorphous SiO₂/largely crystalline HfO₂ with an oxide layer of 50% Ca and 50% Pb", "family": "dipole layers between amorphous silica and largely crystalline hafnia", "design": {"dopant": "Ca", "codopant": "Pb", "share": 50}, "added_cations_1e14_per_cm2": {"Ca": 3.63, "Pb": 3.63}, "method": "Learned potentials made this structure. NEP89 quenched the two films, and PET-MAD relaxed them, and then, with every mass set to 25 u, melted the middle of the stack at 5000 K, held it at 3200 K for 4.5 ps, cooled it to 1400 K in 9 ps and then to 100 K, and relaxed it. r²SCAN at 500 eV (PAW, Γ point, dipole correction) then relaxed it for up to 12 steps, towards 0.12 eV/Å. Atoms tagged 0 stayed where the potentials put them, and those tagged 2 moved as one body. The undoped stacks' and crystalline oxides' values were calculated beforehand in the DFT code, with the same PAW files. A threshold shift is the vacuum step of a blank, which is the same stack with a layer of HfO₂, less this stack's.", "check_against_measurements": "This method missed its check: for six elements, differences between mean shifts were 0.32 V off, where 0.25 was allowed and predicting no change gives 0.44. That supports a large change's direction, and not its size. The other quantities are unchecked. No measured shift was compared for Ca. No measured shift was compared for Pb.", "limits": "There is no silicon channel, gate metal or fixed charge, and the layer was put at the interface by hand. The potentials have no explicit long-range electrostatics. PET-MAD's energies favour large dipoles more than r²SCAN's do, so it probably exaggerates differences between layers. The slab's free faces can set its gap. The melt's height is fixed by an assumed volume for each oxide, which the added thickness mostly repeats.", "note": "This is one small glass. Its step scatters from glass to glass by 0.6 to 1.2 V, depending on the layer, so only the mean of many is a prediction. A state's shares are as the DFT code divides it among the atoms, and another division would give other shares.", "zero_of_the_shifts": "The blank only adds HfO₂ to HfO₂, which should shift nothing, yet its vacuum step lies 0.26 ± 0.05 V from that of the stack with no layer, for an unknown cause. So the zero of these shifts is unsure by about that much, and those from the blank were mostly more negative than the measured ones.", "threshold_shift_of_all_cells_V": {"mean": -0.841, "standard_error": 0.073, "cells": 128, "mean_from_the_stack_with_no_layer": -0.576}, "r2SCAN": {"vacuum_step_hafnia_less_silica_eV": -0.384, "slab_gap_eV": 3.742, "highest_filled_state_shares": {"O": 0.92, "Si": 0.0, "Hf": 0.05, "Ca": 0.0, "Pb": 0.03}, "lowest_empty_state_shares": {"O": 0.49, "Si": 0.08, "Hf": 0.0, "Ca": 0.0, "Pb": 0.43}, "threshold_shift_V": -1.039, "largest_force_left_eV_per_angstrom": 0.042, "dopants": {"Ca": {"effective_coordination_number": 4.48, "oxygen_bond_angstrom": 2.342, "share_of_its_oxygens_on_Si": 0.41, "share_of_its_oxygens_on_Hf": 0.71}, "Pb": {"effective_coordination_number": 3.18, "oxygen_bond_angstrom": 2.316, "share_of_its_oxygens_on_Si": 0.58, "share_of_its_oxygens_on_Hf": 0.5}}, "Si_O_Si_bridges": 41, "oxygens_on_one_Si": 14, "O_O_bonds": 0}, "structure_from_the_learned_potentials": {"cell_angstrom": [10.5, 10.5, 29.0], "elements": "O O Si O O O O O O Si Si O Si Si Si O O O Si O O O Si O O O Si Si O O Si O O O Si O Si O O Si O O O O O Si O Si O Si Si O O Si Si Si O O O O O Si O O O O Si Si O O O O Hf Hf O Hf O O Hf O Hf O O Hf Hf O Hf O Hf O O O O O O Hf O O O O O Hf O Hf O O Hf Hf O O Hf O O O O O O O O O Hf O O O O Hf O O Hf Hf Hf O O Hf O Hf Hf O O O O O Hf O O Ca Ca O O Pb Pb O Pb Ca Ca O Pb O O O", "tags": "1000010001111101010001000001111010010001110111011001110010010001001010101112121211112221212222111111221111212121222121221211221211112222222211221111111111111111", "positions_angstrom": [[5.324, 4.216, 10.116], [2.27, 1.735, 8.315], [4.449, 5.534, 6.117], [8.019, 7.15, 5.124], [8.524, 3.012, 6.349], [10.218, 5.366, 10.383], [5.318, 6.712, 5.376], [0.569, 9.319, 8.565], [6.514, 10.289, 7.615], [2.875, 0.748, 9.473], [1.588, 6.263, 14.705], [6.064, 8.632, 9.857], [0.636, 1.486, 11.368], [0.694, 1.719, 17.483], [6.81, 8.898, 8.432], [5.082, 2.381, 12.143], [5.598, 1.404, 5.752], [8.333, 9.114, 9.044], [6.651, 0.181, 6.017], [6.735, 7.722, 7.322], [9.37, 0.597, 7.768], [0.922, 1.73, 12.893], [8.494, 4.187, 7.462], [1.124, 5.967, 8.24], [9.398, 8.479, 6.815], [2.342, 7.92, 7.093], [1.857, 1.486, 6.727], [9.891, 3.815, 10.092], [4.32, 1.084, 10.125], [4.001, 8.91, 14.726], [5.212, 4.006, 11.75], [7.057, 4.287, 8.162], [3.228, 7.578, 12.482], [2.818, 5.676, 6.023], [5.484, 4.293, 8.507], [1.829, 0.592, 10.677], [4.62, 2.615, 6.25], [8.17, 0.663, 5.58], [8.886, 5.684, 7.045], [6.624, 8.886, 11.421], [1.259, 0.197, 17.781], [6.394, 0.087, 11.551], [1.88, 10.378, 6.495], [8.06, 8.272, 11.74], [0.632, 2.872, 10.48], [0.937, 6.343, 9.854], [4.791, 5.529, 7.712], [2.832, 6.037, 12.089], [5.63, 8.308, 12.563], [1.972, 9.331, 7.728], [1.638, 6.504, 6.773], [8.598, 3.508, 11.002], [1.503, 2.51, 16.339], [4.17, 8.768, 13.137], [9.27, 1.555, 6.445], [6.573, 7.714, 5.702], [0.504, 7.74, 10.441], [0.367, 1.914, 6.168], [4.869, 4.063, 5.517], [3.997, 10.313, 12.51], [4.868, 2.918, 7.851], [9.285, 6.987, 6.163], [3.149, 9.836, 8.72], [6.361, 4.632, 12.637], [9.59, 3.572, 8.49], [6.321, 9.27, 5.23], [4.892, 0.846, 11.625], [9.541, 9.507, 8.071], [9.75, 0.636, 11.057], [3.066, 2.214, 5.93], [2.343, 5.908, 10.557], [0.346, 6.641, 5.772], [4.875, 5.188, 19.539], [8.26, 4.516, 19.713], [10.098, 0.268, 20.257], [3.161, 0.725, 22.338], [6.413, 0.649, 20.103], [8.411, 9.817, 21.86], [4.961, 9.041, 19.601], [6.66, 7.412, 23.873], [9.348, 5.483, 16.168], [8.251, 4.983, 17.768], [10.258, 5.418, 20.127], [8.147, 1.317, 18.434], [10.161, 5.973, 22.35], [3.157, 4.599, 23.823], [8.414, 3.308, 23.446], [4.765, 7.205, 18.678], [4.912, 8.56, 23.444], [8.497, 9.859, 18.209], [1.412, 7.089, 22.057], [4.91, 1.843, 22.053], [4.912, 7.091, 22.055], [3.159, 9.849, 23.806], [9.207, 7.307, 16.776], [8.839, 9.094, 19.941], [3.82, 3.565, 15.219], [1.014, 2.421, 18.938], [9.617, 1.698, 17.127], [6.898, 8.474, 19.772], [10.16, 7.411, 23.872], [3.161, 5.972, 22.35], [2.833, 8.605, 19.786], [1.549, 4.073, 19.837], [4.755, 9.571, 17.66], [8.828, 2.699, 19.625], [6.66, 5.975, 22.347], [5.011, 1.982, 19.343], [10.165, 2.158, 23.866], [3.518, 3.483, 19.693], [8.411, 8.563, 23.444], [3.088, 6.347, 15.325], [8.416, 4.567, 21.867], [1.415, 1.843, 22.048], [1.407, 9.814, 21.859], [6.211, 3.536, 19.639], [6.663, 9.855, 23.816], [0.174, 8.305, 19.521], [4.916, 9.816, 21.86], [10.166, 4.601, 23.824], [1.55, 10.198, 19.695], [3.161, 2.155, 23.873], [6.733, 5.884, 20.208], [1.756, 5.088, 18.138], [4.907, 4.565, 21.867], [4.91, 3.308, 23.448], [5.763, 7.032, 16.033], [6.662, 4.602, 23.818], [3.165, 3.698, 17.031], [4.063, 7.805, 16.487], [1.702, 7.065, 19.032], [2.964, 5.89, 20.267], [8.41, 7.092, 22.055], [10.163, 0.724, 22.34], [6.661, 2.161, 23.869], [1.411, 8.558, 23.444], [6.661, 0.726, 22.341], [3.164, 7.409, 23.876], [10.16, 9.853, 23.815], [8.412, 1.842, 22.053], [3.895, 4.823, 12.258], [3.326, 0.64, 20.181], [1.414, 3.307, 23.446], [1.411, 4.563, 21.864], [8.172, 5.29, 14.681], [5.627, 5.066, 14.989], [8.321, 5.47, 12.449], [0.726, 5.07, 15.438], [2.02, 7.841, 17.279], [7.925, 1.488, 10.136], [5.026, 0.824, 16.112], [6.418, 1.702, 17.629], [0.083, 8.976, 16.2], [7.068, 7.162, 17.805], [1.792, 3.223, 14.178], [4.751, 4.796, 17.593], [10.255, 8.94, 12.089], [3.877, 1.929, 17.635], [0.689, 7.572, 14.518], [1.694, 5.572, 13.168]]}, "structure_after_r2SCAN": {"cell_angstrom": [10.5, 10.5, 29.0], "elements": "O O Si O O O O O O Si Si O Si Si Si O O O Si O O O Si O O O Si Si O O Si O O O Si O Si O O Si O O O O O Si O Si O Si Si O O Si Si Si O O O O O Si O O O O Si Si O O O O Hf Hf O Hf O O Hf O Hf O O Hf Hf O Hf O Hf O O O O O O Hf O O O O O Hf O Hf O O Hf Hf O O Hf O O O O O O O O O Hf O O O O Hf O O Hf Hf Hf O O Hf O Hf Hf O O O O O Hf O O Ca Ca O O Pb Pb O Pb Ca Ca O Pb O O O", "tags": "1000010001111101010001000001111010010001110111011001110010010001001010101112121211112221212222111111221111212121222121221211221211112222222211221111111111111111", "positions_angstrom": [[5.339, 4.201, 10.102], [2.27, 1.735, 8.315], [4.449, 5.534, 6.117], [8.019, 7.15, 5.124], [8.524, 3.012, 6.349], [10.22, 5.41, 10.353], [5.318, 6.712, 5.376], [0.569, 9.319, 8.565], [6.514, 10.289, 7.615], [2.885, 0.753, 9.464], [1.495, 6.322, 14.443], [6.043, 8.588, 9.828], [0.57, 1.475, 11.292], [0.534, 1.839, 17.132], [6.81, 8.898, 8.432], [5.17, 2.317, 12.083], [5.598, 1.404, 5.752], [8.329, 9.107, 9.036], [6.651, 0.181, 6.017], [6.735, 7.722, 7.322], [9.37, 0.597, 7.768], [0.766, 1.607, 12.843], [8.494, 4.187, 7.462], [1.124, 5.967, 8.24], [9.398, 8.479, 6.815], [2.342, 7.92, 7.093], [1.857, 1.486, 6.727], [9.889, 3.856, 10.092], [4.349, 1.104, 10.056], [3.852, 8.958, 14.545], [5.194, 3.95, 11.728], [7.057, 4.287, 8.162], [3.302, 7.494, 12.31], [2.818, 5.676, 6.023], [5.484, 4.293, 8.507], [1.824, 0.628, 10.65], [4.62, 2.615, 6.25], [8.17, 0.663, 5.58], [8.886, 5.684, 7.045], [6.637, 8.834, 11.382], [1.098, 0.316, 17.427], [6.435, 0.032, 11.483], [1.88, 10.378, 6.495], [8.052, 8.152, 11.658], [0.633, 2.936, 10.523], [0.975, 6.343, 9.839], [4.791, 5.529, 7.712], [2.859, 5.967, 11.945], [5.657, 8.285, 12.542], [1.972, 9.331, 7.728], [1.638, 6.504, 6.773], [8.571, 3.566, 10.963], [1.357, 2.626, 16.0], [4.15, 8.727, 12.997], [9.27, 1.555, 6.445], [6.573, 7.714, 5.702], [0.628, 7.748, 10.457], [0.367, 1.914, 6.168], [4.869, 4.063, 5.517], [3.992, 10.243, 12.314], [4.868, 2.918, 7.851], [9.285, 6.987, 6.163], [3.149, 9.836, 8.72], [6.287, 4.663, 12.605], [9.59, 3.572, 8.49], [6.321, 9.27, 5.23], [4.941, 0.799, 11.536], [9.541, 9.507, 8.071], [9.708, 0.681, 10.835], [3.066, 2.214, 5.93], [2.412, 5.848, 10.405], [0.346, 6.641, 5.772], [4.73, 5.326, 19.188], [8.061, 4.625, 19.376], [9.936, 0.415, 19.877], [3.013, 0.876, 21.974], [6.289, 0.807, 19.732], [8.263, 9.968, 21.495], [4.802, 9.169, 19.304], [6.512, 7.563, 23.508], [9.278, 5.6, 15.958], [8.048, 5.183, 17.466], [10.146, 5.587, 19.752], [7.974, 1.417, 18.061], [10.012, 6.124, 21.985], [3.009, 4.75, 23.458], [8.266, 3.459, 23.081], [4.629, 7.322, 18.36], [4.764, 8.711, 23.079], [8.309, 9.943, 17.842], [1.264, 7.24, 21.692], [4.761, 1.995, 21.688], [4.763, 7.242, 21.69], [3.011, 10.0, 23.442], [9.195, 7.441, 16.496], [8.687, 9.242, 19.602], [3.721, 3.613, 14.921], [0.862, 2.544, 18.581], [9.46, 1.818, 16.763], [6.738, 8.619, 19.483], [10.011, 7.562, 23.508], [3.013, 6.123, 21.985], [2.665, 8.712, 19.441], [1.392, 4.193, 19.49], [4.626, 9.674, 17.353], [8.657, 2.828, 19.22], [6.512, 6.126, 21.982], [4.852, 2.108, 18.985], [10.017, 2.31, 23.501], [3.368, 3.617, 19.309], [8.263, 8.714, 23.08], [2.966, 6.388, 15.114], [8.268, 4.718, 21.502], [1.267, 1.994, 21.683], [1.258, 9.966, 21.494], [6.058, 3.67, 19.273], [6.515, 10.006, 23.451], [0.009, 8.455, 19.208], [4.768, 9.967, 21.496], [10.018, 4.752, 23.459], [1.407, 10.309, 19.344], [3.013, 2.306, 23.508], [6.569, 6.019, 19.871], [1.578, 5.204, 17.79], [4.758, 4.716, 21.502], [4.762, 3.459, 23.083], [5.665, 7.146, 15.758], [6.513, 4.753, 23.453], [3.003, 3.825, 16.696], [3.951, 7.839, 16.29], [1.484, 7.167, 18.731], [2.808, 6.012, 19.904], [8.261, 7.243, 21.69], [10.015, 0.875, 21.975], [6.513, 2.312, 23.504], [1.263, 8.71, 23.079], [6.513, 0.877, 21.976], [3.015, 7.56, 23.511], [10.012, 10.004, 23.45], [8.264, 1.994, 21.688], [3.795, 4.658, 12.153], [3.195, 0.755, 19.814], [1.266, 3.459, 23.081], [1.263, 4.715, 21.5], [8.103, 5.449, 14.489], [5.64, 5.074, 14.944], [8.194, 5.626, 12.294], [0.609, 5.15, 15.158], [1.839, 7.955, 16.98], [7.868, 1.576, 10.068], [4.827, 0.921, 15.764], [6.262, 1.84, 17.241], [0.031, 9.116, 15.872], [7.013, 7.444, 17.456], [1.698, 3.277, 13.866], [4.603, 4.925, 17.233], [10.274, 8.944, 12.06], [3.71, 2.042, 17.292], [0.649, 7.656, 14.162], [1.631, 5.586, 12.938]]}, "run_times": ["melt and quench of 2 cells with the learned potential PET-MAD, 64 runs (160 atoms): 2,418 to 5,605 s each on 4 vCPUs (AMD EPYC, Intel Xeon).", "r²SCAN relaxation, 128 runs (160 atoms): 101 to 1,026 s each on 16 vCPUs (AMD EPYC, Intel Xeon).", "HSE06 single point, 4 runs (160 atoms): 413 to 654 s each on 16 vCPUs (AMD EPYC)."]}